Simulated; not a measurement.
{"material": "amorphous SiO₂/largely crystalline HfO₂ with an oxide layer of 75% Ta and 25% Sr", "family": "dipole layers between amorphous silica and largely crystalline hafnia", "design": {"dopant": "Ta", "codopant": "Sr", "share": 25}, "added_cations_1e14_per_cm2": {"Sr": 1.81, "Ta": 5.44}, "method": "Learned potentials made this structure. NEP89 quenched the two films, and PET-MAD relaxed them, and then, with every mass set to 25 u, melted the middle of the stack at 5000 K, held it at 3200 K for 4.5 ps, cooled it to 1400 K in 9 ps and then to 100 K, and relaxed it. r²SCAN at 500 eV (PAW, Γ point, dipole correction) then relaxed it for up to 12 steps, towards 0.12 eV/Å. Atoms tagged 0 stayed where the potentials put them, and those tagged 2 moved as one body. The undoped stacks' and crystalline oxides' values were calculated beforehand in the DFT code, with the same PAW files. A threshold shift is the vacuum step of a blank, which is the same stack with a layer of HfO₂, less this stack's.", "check_against_measurements": "This method missed its check: for six elements, differences between mean shifts were 0.32 V off, where 0.25 was allowed and predicting no change gives 0.44. That supports a large change's direction, and not its size. The other quantities are unchecked. Measured with Sr alone, in other stacks: the most negative of five caps of unknown dose (Kirsch et al., Applied Physics Letters, 2008), whose shifts were 0.25 to 0.6 V in size (Sivasubramani et al., VLSI Symposium 2007).", "limits": "There is no silicon channel, gate metal or fixed charge, and the layer was put at the interface by hand. The potentials have no explicit long-range electrostatics. PET-MAD's energies favour large dipoles more than r²SCAN's do, so it probably exaggerates differences between layers. The slab's free faces can set its gap. The melt's height is fixed by an assumed volume for each oxide, which the added thickness mostly repeats.", "note": "This is one small glass. Its step scatters from glass to glass by 0.6 to 1.2 V, depending on the layer, so only the mean of many is a prediction. A state's shares are as the DFT code divides it among the atoms, and another division would give other shares.", "zero_of_the_shifts": "The blank only adds HfO₂ to HfO₂, which should shift nothing, yet its vacuum step lies 0.26 ± 0.05 V from that of the stack with no layer, for an unknown cause. So the zero of these shifts is unsure by about that much, and those from the blank were mostly more negative than the measured ones.", "threshold_shift_of_all_cells_V": {"mean": -0.465, "standard_error": 0.065, "cells": 127, "mean_from_the_stack_with_no_layer": -0.205}, "r2SCAN": {"vacuum_step_hafnia_less_silica_eV": -0.153, "slab_gap_eV": 3.4, "highest_filled_state_shares": {"O": 0.95, "Si": 0.0, "Hf": 0.05, "Ta": 0.0, "Sr": 0.0}, "lowest_empty_state_shares": {"O": 0.36, "Si": 0.01, "Hf": 0.1, "Ta": 0.52, "Sr": 0.01}, "threshold_shift_V": -1.701, "largest_force_left_eV_per_angstrom": 0.058, "dopants": {"Sr": {"effective_coordination_number": 6.27, "oxygen_bond_angstrom": 2.63, "share_of_its_oxygens_on_Si": 0.0, "share_of_its_oxygens_on_Hf": 0.93}, "Ta": {"effective_coordination_number": 4.99, "oxygen_bond_angstrom": 1.935, "share_of_its_oxygens_on_Si": 0.24, "share_of_its_oxygens_on_Hf": 0.69}}, "Si_O_Si_bridges": 46, "oxygens_on_one_Si": 5, "O_O_bonds": 0}, "structure_from_the_learned_potentials": {"cell_angstrom": [10.5, 10.5, 30.0], "elements": "O O O O O O O O O O Si O O Si O Si O Si Si Si O O Si O Si Si O O O O O O O O O Si Si Si Si O O O O Si Si Si Si O O O O O O Si O Si Si Si O Si Si O O O Si O O O O O O O Hf O O Hf O O O Hf Hf O Hf O Hf Hf Hf Hf O Hf O O Hf O O O Hf Hf Hf O O O O O O O O O O O O Hf Hf O Hf Hf O O O Hf O O Hf O O O O O Hf O O O O O O Hf O O Hf O O O O Hf O O O Ta O O O O O O O Ta O Ta Sr O O Ta Ta O O Ta O O Sr", "tags": "0000001010011001100101110011100000010111111100110101001010111010101111111112112222111122112121221122222111122212112212111111212121221221221122221111111111111111111111111", "positions_angstrom": [[5.554, 1.892, 6.436], [6.562, 4.452, 5.928], [10.26, 9.547, 7.874], [0.335, 1.472, 8.992], [4.855, 10.169, 7.801], [3.696, 0.195, 5.46], [9.717, 4.707, 11.527], [0.95, 10.071, 5.547], [10.482, 7.887, 12.711], [6.982, 8.707, 7.902], [5.445, 3.518, 6.73], [0.232, 3.027, 13.499], [4.382, 0.722, 11.652], [2.313, 3.588, 6.364], [0.058, 5.784, 8.139], [3.614, 7.156, 9.883], [2.134, 4.836, 12.707], [0.138, 5.9, 6.525], [1.889, 1.726, 8.596], [4.753, 7.883, 12.513], [4.656, 7.613, 8.706], [2.147, 7.113, 9.197], [0.919, 4.468, 13.741], [7.943, 3.669, 9.805], [2.177, 0.62, 5.92], [10.296, 10.442, 9.202], [7.33, 3.101, 17.819], [0.968, 10.147, 13.128], [9.03, 2.182, 11.632], [8.821, 9.131, 5.843], [3.919, 3.954, 6.273], [5.776, 3.847, 8.32], [0.394, 7.495, 6.175], [2.238, 0.575, 7.529], [6.264, 9.827, 5.66], [5.677, 10.346, 11.464], [7.304, 8.705, 6.288], [3.216, 1.792, 11.464], [0.906, 6.072, 9.481], [10.413, 5.792, 13.563], [8.763, 0.232, 9.77], [6.477, 5.774, 10.272], [3.835, 8.137, 11.175], [2.777, 4.64, 11.211], [7.601, 5.665, 6.37], [6.919, 4.729, 9.124], [8.437, 0.732, 11.265], [5.771, 9.166, 12.548], [7.612, 5.646, 7.993], [3.816, 5.731, 10.627], [9.173, 5.46, 5.924], [9.026, 10.098, 12.32], [2.057, 3.175, 7.912], [10.387, 9.056, 6.331], [0.449, 9.67, 10.524], [5.102, 0.3, 6.316], [6.89, 5.834, 11.846], [5.566, 8.991, 8.666], [1.55, 4.716, 10.139], [0.026, 9.395, 12.078], [8.508, 3.683, 11.334], [7.103, 7.134, 5.833], [5.651, 6.528, 12.596], [1.957, 2.213, 5.498], [9.809, 6.331, 11.986], [1.336, 4.87, 6.014], [5.915, 9.63, 10.067], [8.223, 6.742, 12.092], [3.694, 3.323, 11.272], [10.471, 6.813, 10.562], [2.623, 1.448, 9.996], [6.906, 0.849, 11.724], [7.84, 10.112, 14.731], [0.618, 6.613, 18.407], [8.887, 9.644, 20.45], [1.434, 7.245, 23.008], [0.11, 3.711, 17.926], [6.268, 8.842, 15.029], [8.434, 5.88, 24.483], [10.184, 4.58, 24.112], [4.937, 1.996, 23.011], [4.937, 5.877, 24.48], [10.086, 0.772, 20.271], [8.3, 1.578, 20.868], [10.439, 0.227, 16.963], [6.785, 6.167, 20.393], [6.682, 9.829, 24.11], [6.687, 4.584, 24.11], [7.274, 4.29, 12.258], [6.822, 10.482, 20.549], [6.683, 8.356, 22.718], [3.453, 1.86, 19.042], [1.433, 1.994, 23.012], [6.943, 4.28, 20.196], [1.433, 8.685, 24.533], [8.432, 0.627, 24.487], [4.773, 8.35, 19.219], [10.305, 8.147, 20.196], [10.182, 9.831, 24.111], [3.185, 3.106, 22.726], [10.184, 3.106, 22.724], [8.431, 8.686, 24.53], [4.938, 3.437, 24.537], [1.618, 1.181, 15.758], [4.864, 6.954, 20.858], [0.064, 9.068, 18.326], [3.002, 9.475, 18.726], [4.931, 0.627, 24.482], [10.184, 8.356, 22.72], [3.184, 8.358, 22.72], [8.611, 6.979, 20.729], [8.434, 7.244, 23.005], [1.75, 2.996, 19.028], [1.012, 1.08, 18.497], [4.933, 7.245, 23.006], [3.185, 4.58, 24.113], [1.053, 9.781, 20.644], [1.435, 5.876, 24.481], [1.616, 6.831, 15.957], [5.691, 3.002, 19.393], [9.673, 0.817, 14.892], [5.354, 8.74, 17.336], [2.893, 5.83, 20.469], [4.306, 4.541, 19.612], [8.435, 3.437, 24.537], [3.308, 6.887, 18.587], [10.182, 5.828, 22.525], [3.125, 9.1, 16.134], [8.434, 1.994, 23.012], [6.206, 0.849, 18.658], [1.434, 3.434, 24.54], [3.177, 0.579, 22.526], [5.29, 1.858, 20.933], [3.184, 5.829, 22.526], [10.18, 0.578, 22.527], [2.859, 0.292, 20.334], [4.934, 8.685, 24.534], [6.681, 0.579, 22.526], [1.785, 8.167, 17.545], [5.975, 6.244, 18.441], [1.431, 0.626, 24.485], [6.686, 5.829, 22.523], [6.687, 3.107, 22.723], [3.183, 9.832, 24.111], [9.628, 6.247, 16.152], [8.803, 8.299, 14.731], [2.372, 1.731, 12.832], [0.896, 1.321, 14.06], [1.479, 7.212, 20.903], [6.71, 1.114, 15.607], [1.203, 4.409, 15.312], [0.519, 9.018, 15.921], [1.383, 1.844, 20.844], [3.856, 7.916, 13.823], [6.741, 8.592, 19.614], [7.465, 1.378, 17.37], [8.394, 10.02, 16.647], [4.616, 8.115, 15.614], [7.674, 7.781, 17.284], [4.928, 3.499, 17.338], [4.733, 9.867, 20.573], [10.443, 7.46, 14.927], [4.409, 5.22, 17.68], [1.636, 4.4, 20.37], [2.498, 4.579, 17.652], [0.687, 5.221, 17.035], [4.645, 6.275, 16.07], [9.123, 1.118, 18.31], [3.93, 0.817, 16.919]]}, "structure_after_r2SCAN": {"cell_angstrom": [10.5, 10.5, 30.0], "elements": "O O O O O O O O O O Si O O Si O Si O Si Si Si O O Si O Si Si O O O O O O O O O Si Si Si Si O O O O Si Si Si Si O O O O O O Si O Si Si Si O Si Si O O O Si O O O O O O O Hf O O Hf O O O Hf Hf O Hf O Hf Hf Hf Hf O Hf O O Hf O O O Hf Hf Hf O O O O O O O O O O O O Hf Hf O Hf Hf O O O Hf O O Hf O O O O O Hf O O O O O O Hf O O Hf O O O O Hf O O O Ta O O O O O O O Ta O Ta Sr O O Ta Ta O O Ta O O Sr", "tags": "0000001010011001100101110011100000010111111100110101001010111010101111111112112222111122112121221122222111122212112212111111212121221221221122221111111111111111111111111", "positions_angstrom": [[5.554, 1.892, 6.436], [6.562, 4.452, 5.928], [10.26, 9.547, 7.874], [0.335, 1.472, 8.992], [4.855, 10.169, 7.801], [3.696, 0.195, 5.46], [9.718, 4.759, 11.554], [0.95, 10.071, 5.547], [10.462, 7.984, 12.684], [6.982, 8.707, 7.902], [5.445, 3.518, 6.73], [0.278, 3.187, 13.554], [4.373, 0.721, 11.708], [2.313, 3.588, 6.364], [0.058, 5.784, 8.139], [3.615, 7.158, 9.879], [2.226, 4.891, 12.679], [0.138, 5.9, 6.525], [1.889, 1.726, 8.596], [4.779, 7.923, 12.506], [4.656, 7.613, 8.706], [2.147, 7.117, 9.191], [1.02, 4.607, 13.75], [7.955, 3.685, 9.811], [2.177, 0.62, 5.92], [10.296, 10.442, 9.202], [7.525, 3.357, 17.782], [0.922, 10.235, 13.175], [9.052, 2.227, 11.634], [8.821, 9.131, 5.843], [3.919, 3.954, 6.273], [5.776, 3.847, 8.32], [0.394, 7.495, 6.175], [2.238, 0.575, 7.529], [6.264, 9.827, 5.66], [5.687, 10.384, 11.442], [7.304, 8.705, 6.288], [3.234, 1.801, 11.419], [0.908, 6.076, 9.488], [10.51, 5.911, 13.538], [8.762, 0.26, 9.751], [6.5, 5.787, 10.271], [3.826, 8.12, 11.18], [2.816, 4.646, 11.178], [7.601, 5.665, 6.37], [6.919, 4.729, 9.124], [8.428, 0.798, 11.233], [5.836, 9.163, 12.458], [7.612, 5.646, 7.993], [3.852, 5.715, 10.56], [9.173, 5.46, 5.924], [9.005, 10.189, 12.314], [2.057, 3.175, 7.912], [10.387, 9.056, 6.331], [0.448, 9.713, 10.536], [5.102, 0.3, 6.316], [6.899, 5.867, 11.852], [5.566, 8.991, 8.666], [1.559, 4.719, 10.134], [0.008, 9.497, 12.096], [8.523, 3.73, 11.346], [7.103, 7.134, 5.833], [5.644, 6.546, 12.59], [1.957, 2.213, 5.498], [9.822, 6.391, 12.006], [1.336, 4.87, 6.014], [5.897, 9.685, 10.034], [8.226, 6.781, 12.11], [3.728, 3.322, 11.21], [10.484, 6.83, 10.565], [2.676, 1.418, 9.951], [6.886, 0.938, 11.639], [7.943, 10.318, 14.778], [0.795, 6.85, 18.362], [9.051, 9.947, 20.504], [1.609, 7.553, 23.006], [0.27, 3.975, 17.948], [6.349, 9.086, 14.939], [8.609, 6.187, 24.482], [10.36, 4.888, 24.11], [5.112, 2.304, 23.009], [5.112, 6.184, 24.478], [10.247, 1.078, 20.287], [8.457, 1.885, 20.853], [10.563, 0.434, 17.006], [6.964, 6.458, 20.406], [6.858, 10.137, 24.108], [6.862, 4.891, 24.109], [7.28, 4.322, 12.263], [7.002, 10.759, 20.565], [6.858, 8.664, 22.716], [3.601, 2.11, 19.024], [1.608, 2.302, 23.01], [7.144, 4.58, 20.17], [1.608, 8.993, 24.531], [8.607, 0.935, 24.485], [4.954, 8.629, 19.204], [10.466, 8.455, 20.258], [10.357, 10.138, 24.109], [3.36, 3.414, 22.724], [10.36, 3.414, 22.722], [8.606, 8.994, 24.528], [5.113, 3.744, 24.535], [1.718, 1.357, 15.722], [5.036, 7.251, 20.85], [0.227, 9.32, 18.369], [3.164, 9.736, 18.723], [5.106, 0.935, 24.481], [10.36, 8.664, 22.719], [3.359, 8.665, 22.719], [8.783, 7.276, 20.728], [8.609, 7.552, 23.003], [1.914, 3.266, 19.041], [1.14, 1.363, 18.472], [5.108, 7.552, 23.004], [3.36, 4.888, 24.111], [1.227, 10.091, 20.656], [1.61, 6.183, 24.479], [1.762, 7.078, 15.916], [5.888, 3.296, 19.398], [9.727, 1.021, 14.909], [5.513, 8.973, 17.298], [3.068, 6.122, 20.478], [4.484, 4.817, 19.617], [8.61, 3.745, 24.535], [3.476, 7.148, 18.574], [10.357, 6.135, 22.523], [3.257, 9.342, 16.127], [8.61, 2.302, 23.01], [6.356, 1.14, 18.683], [1.609, 3.742, 24.538], [3.352, 0.886, 22.524], [5.436, 2.168, 20.931], [3.359, 6.137, 22.524], [10.355, 0.886, 22.525], [3.046, 0.567, 20.343], [5.109, 8.992, 24.532], [6.856, 0.886, 22.524], [1.948, 8.411, 17.553], [6.13, 6.532, 18.448], [1.606, 0.934, 24.483], [6.861, 6.136, 22.521], [6.862, 3.415, 22.721], [3.358, 10.14, 24.109], [9.8, 6.43, 16.114], [8.935, 8.52, 14.785], [2.305, 1.801, 12.717], [0.924, 1.464, 14.065], [1.661, 7.51, 20.892], [6.807, 1.314, 15.63], [1.388, 4.609, 15.297], [0.62, 9.219, 15.956], [1.554, 2.137, 20.83], [3.922, 8.062, 13.833], [6.918, 8.877, 19.589], [7.606, 1.623, 17.376], [8.494, 10.239, 16.69], [4.738, 8.348, 15.601], [7.858, 7.958, 17.279], [5.12, 3.78, 17.348], [4.917, 10.147, 20.567], [10.586, 7.667, 14.91], [4.578, 5.49, 17.684], [1.828, 4.691, 20.365], [2.673, 4.82, 17.631], [0.87, 5.446, 17.021], [4.812, 6.51, 16.057], [9.252, 1.339, 18.33], [4.076, 1.078, 16.892]]}, "run_times": ["melt and quench of 2 cells with the learned potential PET-MAD, 64 runs (169 atoms): 2,132 to 3,980 s each on 4 vCPUs (AMD EPYC, Intel Xeon).", "r²SCAN relaxation, 128 runs (169 atoms): 130 to 752 s each on 16 vCPUs (AMD EPYC, Intel Xeon).", "HSE06 single point, 4 runs (169 atoms): 419 to 652 s each on 16 vCPUs (AMD EPYC)."]}